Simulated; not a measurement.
{"formula": "Mg2Ge", "space_group": "Fm-3m", "property": "sound speeds, the Debye temperature, and rough estimates of the thermal conductivity", "method": {"name": "Christoffel's equation for sound, starting from the crystal as relaxed in LAK", "program": "VASP 6.6.1", "run_in": "LAK", "by_quantity": ["Debye temperature, longitudinal speed of sound, transverse speed of sound: LAK, from the elastic constants"], "in_general": "The elastic constants, from strained cells in the ground state's own method, give the speeds and the Debye temperature. Cahill's model gives the conductivity of a glass, and Slack's formula a rough one for the crystal, with no scattering calculated and the anharmonicity guessed from Poisson's ratio. In our test on 51 measured crystals, with r²SCAN's elastic constants, Slack's was typically off by a factor of 2.6, either way. The ground state's own program gives the stresses. Our own scripts fit the elastic constants to them, and apply the published formulas."}, "structure": {"cell": {"a": 6.384}, "sites": [["Mg", "8c", 0.25, 0.25, 0.25], ["Ge", "4a", 0, 0, 0]], "relaxed_in": "LAK", "starting_structure": "a measured one from the Crystallography Open Database"}, "values": {"longitudinal_sound_speed_of_a_polycrystal_in_km/s": 6.29, "shear_sound_speed_of_a_polycrystal_in_km/s": 4.05, "Debye_mean_of_the_sound_speeds_in_km/s": 4.45, "highest_sound_speed_in_any_direction_in_km/s": 6.29, "lowest_sound_speed_in_any_direction_in_km/s": 4.04, "acoustic_impedance_of_a_polycrystal_in_MRayl": 19.5, "Debye_temperature_from_the_elastic_constants_in_K": 475, "least_lattice_thermal_conductivity_at_300_K_by_Cahill's_model_in_W/(m_K)": 0.9, "lattice_thermal_conductivity_at_300_K_by_Slack's_formula_in_W/(m_K)": 53.8}, "notes_on_the_results": {"notes": ["Sound, from the elastic constants by VASP's LAK: in a polycrystal 6.29 km/s lengthwise and 4.05 in shear, from a bulk modulus of 54.7 GPa, a shear modulus of 50.8 GPa and a density of 3.09 g/cm³. Its acoustic impedance is 19.5 MRayl.", "The three waves' speeds in km/s are 6.28, 4.05 and 4.05 along a. Over all directions they range from 4.04 to 6.29.", "Debye temperature: 475 K, from a mean speed of 4.45 km/s, which is over the single crystal's directions and weights the slowest waves most.", "Cahill's model gives 0.90 W/(m K) at 300 K for the conductivity that its lattice would have as a glass, which is roughly the least that it could have.", "Slack's formula gives 54 W/(m K) at 300 K, for 3 atoms in the primitive cell and a Grüneisen parameter of 1.10, which is only guessed from Poisson's ratio, 0.15. No scattering of phonons was calculated."]}, "run_times": {"this_calculation": ["The learned potential PET-OMat, finite-difference Hessian to precondition DFT's relaxation, 2 runs (3 atoms): 8 s each on 4 vCPUs (AMD EPYC).", "VASP, LAK relaxation in a fixed cell for the elastic constants, 2 runs (3 atoms, 9×9×9 k-mesh, 2 steps): 43 to 77 s each on 16 vCPUs (AMD EPYC).", "Together these used 33 vCPU-minutes."]}}